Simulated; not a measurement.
{"formula": "CsTa3O6(SeO3)2", "space_group": "P-3m1", "property": "point defect", "of": {"defect": "Mo on Ta's site", "site": ["Ta", "2d", "1/3", "2/3", 0.3016]}, "method": {"name": "r²SCAN supercell at one k-point, searched from several starting structures in PBEsol, relaxed in VASP, given its energies by single points in our DFT code, corrected for its size, and set against HSE06's band edges", "program": "VASP 6.6.1 for the supercells' structures, with our DFT code for their energies, our DFT code for the band edges and the permittivity, and pydefect 0.10.1 for the correction", "known_error": "Twenty donors' levels were 0.15 eV from measured ones on average, but the seven deeper than 0.1 eV were 0.4 off and the worst 1.4; formation energies were 0.5 eV off for Schottky and Frenkel pairs, nearly all in halides, and a like calculation of neutral oxygen vacancies was 0.8 eV off. All those tests but the oxygen vacancies' had VASP's energies for the supercells, and not our DFT code's. The cells weren't relaxed again in our DFT code, which would usually change the energies only slightly. A capture's relaxation and emission peak are more sensitive to that."}, "notes": ["Each charge's spin was chosen at a k-point that splits degenerate levels, and in PBEsol unless another came close there, so a higher one may be the true one. Only the nearest neighbours are listed, so longer bonds may be left out. In such a compound of Ta, HSE06's gap may be too wide as well as too narrow, and the levels' depths err with it. The edges' error also passes into the formation energies of charged states, and of those with a shallow or localised carrier.", "The remaining notes are on the crystal's structure and ground state.", "In a wide-gap oxide of Ti, V, Nb, Ta, Mo or W, the gap in r²SCAN is typically 0 to 15% below the measured edge of absorption, by our tests."], "caution": "Some of these results are doubtful; see the notes after them.", "values": {"host_band_gap_eV": 4.14, "stable_charges": [1, -2], "further_charges_may_be_stable": true, "transition_levels": [{"charges": "+1/-2", "above_valence_band_eV": 3.1, "below_conduction_band_eV": 1.05}], "formation_energy_with_fermi_level_at_valence_band_top_eV": {"+1": -2.53, "0": 0.66, "-1": 3.77, "-2": 6.75}, "formation_energy_with_fermi_level_in_mid_gap_eV": -0.46, "growth_for_these_energies": {"favours_the_defect": "most", "chemical_potentials_from_elements_at_0_K_eV": {"Mo": -4.78, "Ta": -7.97}, "in_equilibrium_with": ["elemental Se", "solid Ta₂O₃(SeO₃)₂ (structure by analogy)", "solid Ta₂Mo₂O₁₁ from the Materials Project", "solid Cs₂Mo₃O₉(SeO₃) from the Materials Project"]}, "unpaired_electrons": {"+1": 0, "-2": 3}, "capture_of_a_carrier": {"charge_before": -2, "captures": "hole", "zero_phonon_line_eV": 2.98, "relaxation_energy_eV": null, "mean_phonon_energy_meV": null, "huang_rhys_factor": null, "classical_barrier_to_nonradiative_capture_eV": null, "emission_peak_if_radiative_eV": null, "emission_width_at_300_K_eV": null}}, "structure": {"cell": {"a": 5.549, "c": 10.662}, "sites": [["Cs", "1a", 0, 0, 0], ["Ta", "1b", 0, 0, 0.5], ["Ta", "2d", "1/3", "2/3", 0.3016], ["Se", "2d", "1/3", "2/3", 0.7501], ["O", "6i", 0.1658, 0.8342, 0.3918], ["O", "6i", 0.4925, 0.5075, 0.8233]], "relaxed_in": "r²SCAN", "starting_structure": "a measured one from the Crystallography Open Database"}, "ground_state": {"method": "r²SCAN", "program": "our DFT code", "energy_above_hull_meV_per_atom": 0, "magnetic_order": "none"}, "notes_on_the_results": {"notes": ["Charges from +2 to −3 were calculated, in a supercell of 54 atoms whose images lie 9.6 Å apart. There, at one mean-value k-point, away from Γ, VASP relaxed 23 defect structures with PBEsol, and then, with r²SCAN, the best at each charge that the defect held. A relaxation stops, often at its first step in the second functional, once it is predicted to gain under 4 meV more in the first or 8 meV in the second, and that gain is counted. One that runs out of steps may have up to 50 meV left. The size correction (after Kumagai and Oba) uses a static permittivity of 8 to 61 by axis. Of two sites it is on the one that is lowest at a charge of +1, by 0.43 eV in PBEsol. Its other charges were started only there, and on another site its levels may differ.", "Aligned by the mean electrostatic potential, HSE06's valence-band top lies 0.71 eV below r²SCAN's, and its conduction-band bottom 0.29 eV above r²SCAN's, whose gap is 3.14 eV with the supercell's settings. These values leave out spin–orbit coupling, which narrows the ground state's gap by 0.08 eV. Unless it is said below, a deep level stays put while those edges move, so its depth changes by that edge's shift.", "The formation energies and levels are from single points in our DFT code with r²SCAN, at the same k-point, on the structures that VASP relaxed: the perfect cell's and the defect's at charges of +2, +1, 0, −1, −2 and −3. The elements' energies are our DFT code's too, as the chemical potentials are. The structures, the spins, the orbitals that decide which states count and the relaxation that follows a capture are VASP's. So are r²SCAN's own gap and band edges above, and the energy by which the perfect crystal traps a carrier, which therefore compares only roughly with the energies here.", "The level (+1/−2) takes more than one electron at once (negative U), and there the charge 0 lies 0.09 eV higher and −1 lies 0.11 eV higher. At a charge of +2 the hole has a wide orbital made of the band's own states, so that hole's energy is counted from the valence-band top, and moves with it from r²SCAN to HSE06.", "At a charge of +1, it has 6 O at 1.77 to 2.14 Å, where Ta had 6 O at 1.88 to 2.14 Å. At a charge of +2, with one unpaired electron, it has 6 O at 1.77 to 2.14 Å, where Ta had 6 O at 1.88 to 2.14 Å. At a charge of −2, with three unpaired electrons and 75% of the atoms' spin on one Mo, it has 6 O at 1.95 to 2.16 Å, where Ta had 6 O at 1.88 to 2.14 Å.", "At a charge of −2 the defect can capture a hole from the valence-band top, which frees 2.98 eV. The energy that the atoms then give to phonons is too sensitive to the small forces that were left on the initial structure, so it isn't given, and nor is what follows from it. Any error in HSE06's gap passes into these energies. This capture is at the level (−1/−2), 2.98 eV above the valence-band top and 1.16 eV below the conduction-band bottom. That isn't among the levels above, since the state at a charge of −1 misses being stable by 0.11 eV where it comes nearest. In that state, with two unpaired electrons and 77% of the atoms' spin on one Mo, it has 6 O at 1.89 to 2.14 Å, where Ta had 6 O at 1.88 to 2.14 Å. Transitions within Mo's own d or f shells weren't calculated. The hole is taken from its band's edge, though by this method it first traps itself in this crystal, by 0.84 eV, which would lower the zero-phonon line by as much.", "Where Mo has a partly filled d or f shell, its levels are less sure, since r²SCAN misplaces such a shell. At a charge of −3 a state with two unpaired electrons lay lowest in PBEsol, but had some of its charge in a band. So the one that was kept, with no unpaired electrons, may be an excited state, and that charge more stable than it seems.", "At a charge of +2, but for the move of the valence-band top to HSE06's, holes are bound hardly more deeply than in the perfect crystal, if at all, and may lie on the host. So that charge isn't counted. Whether a charge more positive than +1 is stable isn't known, since that turns on an energy that this method can't give.", "These numbers aren't settled, and are only for information. With the Fermi level at the valence-band top, the formation energy came out at −2.84 eV at a charge of +2 and 11.97 eV at −3. Counted from the valence-band top, the runs put the level (+2/+1) at 0.30 eV.", "O₂ is taken as no richer than at 1000 K and 1 bar, and all else is at 0 K. With the Fermi level less than 2.53 eV above the valence-band top, or less than 0.77 eV below the conduction-band bottom, its energy is below zero, so it would form until it had pushed the Fermi level back."]}, "run_times": {"this_property": ["Our DFT code, r²SCAN single point (18 atoms, 48 k-points): 10 s on 4 vCPUs (Intel Xeon).", "Our DFT code, HSE06 single point with band energies (18 atoms, 36 k-points, bands at 1 k-point): 47 s on 16 vCPUs (AMD EPYC).", "Our DFT code, r²SCAN single point with band energies (18 atoms, 81 k-points, bands at 4 k-points): 12 s on 4 vCPUs (Intel Xeon).", "Our DFT code, r²SCAN DFPT Γ-point phonons, permittivity and Born charges with their ground state (18 atoms, 48 k-points, further k-points of its own for the field's response): 40 s on 16 vCPUs (AMD EPYC).", "pydefect, finite-size charge corrections, 29 runs: 2 to 3 s each on 4 vCPUs (AMD EPYC), summing to 71 s.", "Our DFT code, r²SCAN single point, 7 runs (54 atoms, 1 k-point): from 7 s to 47 s (spin-polarised, charged cell) on 4 vCPUs (Intel Xeon), summing to 2.9 min.", "Its runs, timed or not, include those on the perfect crystal, and any on an element, but not those behind its hull of competing phases."]}}